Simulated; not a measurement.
{"step": "SiCl3OH* → SiCl2OH* + Cl*", "face": "tetragonal MoSi₂(112)", "about": "Part of a network of reactions for the thermal atomic layer deposition of MoSi2 on itself. The slab was cut from the crystal at rev-vdW-DF2's lattice (a = 3.215, c = 7.867 Å), and is 8.3 Å thick, with its lowest 57% of atoms held and Si outermost. In rev-vdW-DF2 it had the lowest surface energy of 19 endings of 9 low-index faces that aren't polar, each in its smallest cell, at chemical potentials midway between those of the film's equilibria with its two neighbouring solids. In rev-vdW-DF2's tests of this slab with Cl, CO and an adatom, a finer k-mesh than the energies' moved an energy of adsorption by up to 0.02 eV (1.8%), a wider cell (where the site was the same) by 0.03 eV (2.3%), and more held layers by 0.09 eV (7.4%), where the percentages are of those energies' mean size. Its outer atoms shift off their symmetric places, in patterns that lie within 0.02 eV a cell of one another. The film is taken to be this form of the crystal, though it may grow in another, or be amorphous.", "method": "Plane-wave PAW DFT in our DFT code. rev-vdW-DF2 made the structures and vibrations, from starts that learned potentials proposed, and r²SCAN+rVV10, optB88-vdW and RPBE are single points on those structures. optB88-vdW is close kin to rev-vdW-DF2, so their agreement shows little, and RPBE has no dispersion, so it binds large fragments too weakly. A star marks what is adsorbed. Each fragment is alone in its cell on a clean face, where a film that grows is crowded and rough. Energies are electronic, with no zero-point energy unless they say so. The slab is Mo24Si60, with its lowest 48 atoms held, in a cell of 1.24 nm² by 27.5 Å, with a dipole correction. Its k-mesh is 2×2 shifted for structures and 3×3 for energies, which are extrapolated from a Gaussian smearing of 0.2 eV. Each energy had a search for lower electronic states. rev-vdW-DF2's also tested for a magnet, and the other methods have spin only where it found one. Wavenumbers are with the slab held still, so by the reduced mass the stretch of a bond to one of its atoms is too low, by up to about half where that atom is much the lighter. Reactants and products are each at their lowest found, and apart, from runs that aren't among those timed here. For a metal complex that any cycle doses, a whole silane, H2, O2, O3 and N2O, that is only among the forms in which it lands from the gas. Free molecules and solids were relaxed in rev-vdW-DF2 too, in cells and meshes of their own, and each method has one cutoff for them and the slab. Atoms count as bonded within 1.22 times the sum of their covalent radii plus 0.1 Å, and hollows of different stacking aren't told apart.", "search": "The learned potential PET-MAD began 18 scans and 40 guesses with the bonds half made, and refined the lowest, which it also tried at 24 other places. Another learned potential climbed from 32 copies of the lowest tops. DFT tried 4 of the lowest paths, and a lower one may exist. Moves between sites and conformers are taken to be faster than the step. One calculator jumped between all these structures, which is the likely cause of any warning on its trajectory's energy.", "known_errors": ["Against 15 barriers of small molecules on Ru, Rh, Ir and NiAl, derived from measurements (three are those of functionals that match molecular beams, one of them RPBE), the mean absolute error was 0.41 eV (46% of the mean size) in rev-vdW-DF2, 0.50 (55%) in r²SCAN+rVV10, 0.35 (39%) in optB88-vdW and 0.16 (18%) in RPBE. On average rev-vdW-DF2 put the 7 from the gas 0.56 eV (77%) too low, the 5 splittings on the surface 0.29 eV (31%) too low and the 3 recombinations 0.28 eV (22%) too high. In rev-vdW-DF2, 29 differences between them of over 0.2 eV (0.87 on average) were 58% off, and 86% had the right sign. So rev-vdW-DF2 missed our pass mark (0.2 eV and 25%, with differences under 50% off and 85% right in sign). RPBE met it. Trends between faces are barely tested. No measured case had a halogen, a precursor or a large ligand, or was on Mo or a silicide.", "A random 162 steps were searched again on PET-MAD alone, about three times as hard and from another seed. In rev-vdW-DF2 its top was over 0.1 eV lower (about 14% of a typical barrier) in 24, and that much higher in 11. Only 10 of the lower ones were converged saddles that lead to the products, and those were at most 0.5 eV lower.", "As a test of the program alone, VASP made r²SCAN+rVV10 single points on the same structures for 1099 steps of smaller fragments without spin. Its barriers differed from our DFT code's by a mean 0.004 eV (0.6% of their mean size), and by at most 0.03."], "outcome": "The top is a saddle that was converged on DFT's forces, with a negative curvature along its mode. DFT relaxations from its two sides gave the structures before and after it. Those could stop at 0.05 eV/Å, so either may be a shelf and no true minimum.", "top_above_the_reactants_eV": {"rev-vdW-DF2": 0.68, "r²SCAN+rVV10": 0.72, "optB88-vdW": 0.74, "RPBE": 1.0, "range": "0.32 eV, 41% of their mean size (0.06 eV without RPBE)"}, "top_above_the_free_molecule_eV": {"rev-vdW-DF2": 0.13, "r²SCAN+rVV10": 0.13, "optB88-vdW": 0.1, "RPBE": 1.11, "range": "1.01 eV, 275% of their mean size (0.03 eV without RPBE)", "signs": "agree"}, "reaction_energy_eV": {"rev-vdW-DF2": -1.21, "r²SCAN+rVV10": -1.28, "optB88-vdW": -1.13, "RPBE": -0.82, "range": "0.46 eV, 41% of their mean size (0.15 eV without RPBE)", "signs": "agree"}, "rates": {"about": "By transition-state theory, at kT/h over the highest in free energy of the top and the two sides, with no tunnelling, diffusion or count of equivalent paths. Where two fragments meet, a constant is per site, and is to be multiplied by both coverages. The adsorbate's atoms vibrate harmonically on a rigid slab, with imaginary modes and those under 50 cm⁻¹ raised to that, which understates the entropy of what is loosely bound.", "°C": [200, 300, 400], "forward": {"rev-vdW-DF2_zero_point_change_to_the_top_eV": -0.02, "rev-vdW-DF2_prefactor_over_the_top_at_300_°C_per_s": "7.4e+11", "log10_rate_constant_per_s": {"rev-vdW-DF2": [4.9, 6.1, 7.0], "r²SCAN+rVV10": [4.4, 5.7, 6.6], "optB88-vdW": [4.2, 5.6, 6.5], "RPBE": [1.4, 3.2, 4.5], "range": [3.5, 2.9, 2.5], "range_without_RPBE": [0.7, 0.5, 0.5]}}, "backward": {"rev-vdW-DF2_zero_point_change_to_the_top_eV": -0.01, "rev-vdW-DF2_prefactor_over_the_top_at_300_°C_per_s": "4.1e+12", "log10_rate_constant_per_s": {"rev-vdW-DF2": [-7.4, -3.9, -1.5], "r²SCAN+rVV10": [-8.6, -4.9, -2.3], "optB88-vdW": [-7.1, -3.7, -1.3], "RPBE": [-6.7, -3.3, -0.9], "range": [1.9, 1.6, 1.4], "range_without_RPBE": [1.5, 1.2, 1.0]}}, "from_the_gas": {"about": "Of an ideal gas that is trapped at every collision, and then either leaves or takes this step, on 15 sites a nm².", "collisions_per_site_and_s_at_10_Pa": [6600.0, 6000.0, 5500.0], "log10_chance_per_collision": {"rev-vdW-DF2": [-6.8, -6.4, -6.1], "r²SCAN+rVV10": [-6.8, -6.4, -6.1], "optB88-vdW": [-6.4, -6.1, -5.8], "RPBE": [-17.3, -15.0, -13.4], "range": [10.9, 8.9, 7.6], "range_without_RPBE": [0.4, 0.3, 0.3]}}}, "in_rev-vdW-DF2": {"apart": {"SiCl3OH*": "no bond to the slab", "Cl*": "Cl to 1 Si", "SiCl2OH*": "O to 1 Si; Si to 1 Mo and 1 Si"}, "along_the_path": {"before": {"eV_against_the_top_on_the_structures_mesh": -0.61, "parting_Si3–Cl6_Å": 2.03, "bonded": "no bond to the slab"}, "top": {"eV_against_the_top_on_the_structures_mesh": 0.0, "parting_Si3–Cl6_Å": 2.12, "bonded": "O to 1 Si"}, "after": {"eV_against_the_top_on_the_structures_mesh": -1.68, "parting_Si3–Cl6_Å": 3.24, "bonded": "O to 1 Si; Si to 1 Mo and 1 Si; Cl to 1 Si"}}, "at_the_top": {"bonds_to_the_slab_Å": {"O1–Si(s)": [1.86]}, "own_bonds_Å": {"O1–H2": 0.99, "O1–Si3": 1.77, "Si3–Cl4": 2.06, "Si3–Cl5": 2.11, "Si3–Cl6": 2.12}, "bader_charge_e": -0.48, "bader_charges_e": {"O1": -1.49, "H2": 0.59, "Si3": 2.58, "Cl4": -0.74, "Cl5": -0.72, "Cl6": -0.7}, "work_function_eV": {"clean": 4.58, "with_it": 4.57}, "largest_move_of_a_slab_atom_Å": 0.14, "wavenumbers_cm-1": "101i 29 35 67 73 98 137 155 185 224 317 412 431 457 532 600 1011 3386", "structure_Å": "O1 0.00 0.00 1.84; H2 -0.40 -0.65 2.46; Si3 0.71 1.48 2.51; Cl4 -0.71 2.97 2.54; Cl5 0.59 0.68 4.45; Cl6 2.66 2.28 2.74; Si(s) -0.08 -0.10 -0.02"}}, "notes": ["SiCl3OH* is taken as it lands from the gas, with no full bond from its Si to the slab. A form with one may be much lower, and may be the one in which it lands on another face.", "In RPBE the reactant lies above the free molecule at this structure, so that method's rates here mean little."], "run_times": ["a search for a fragment's poses with the learned potential PET-MAD (90 atoms): 631 s on 16 vCPUs (AMD EPYC).", "a search for a step's saddles with the learned potential PET-MAD, 2 runs (90 atoms): 1,644 to 1,991 s each on 16 vCPUs (AMD EPYC).", "rev-vdW-DF2 search for a saddle and its ends in our DFT code, with the learned potential PET-MAD choosing the steps, 5 runs (90 atoms): 335 to 1,215 s each on 16 vCPUs (AMD EPYC).", "rev-vdW-DF2 relaxation of a slab in our DFT code (84 atoms): 23 s on 16 vCPUs (AMD EPYC).", "rev-vdW-DF2 single point on a slab in our DFT code, with a search for lower electronic states, 3 runs (84 to 90 atoms): 18 to 336 s each on 16 vCPUs (AMD EPYC).", "r²SCAN+rVV10 single point on a slab in our DFT code, with a search for lower electronic states, 2 runs (84 to 90 atoms): 123 to 207 s each on 16 vCPUs (AMD EPYC).", "optB88-vdW single point on a slab in our DFT code, with a search for lower electronic states, 2 runs (84 to 90 atoms): 34 to 48 s each on 16 vCPUs (AMD EPYC).", "RPBE single point on a slab in our DFT code, with a search for lower electronic states, 2 runs (84 to 90 atoms): 23 to 82 s each on 16 vCPUs (AMD EPYC, Intel Xeon).", "searches for saddles and their ends with a learned potential, and not DFT (90 atoms): 24 s on one shared H100.", "rev-vdW-DF2 force constants of an adsorbate by finite differences in our DFT code (90 atoms): 758 s on 16 vCPUs (AMD EPYC)."]}